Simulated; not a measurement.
{"formula": "Hf2RuSi2", "space_group": "Immm", "property": "optical response and colour of a metal", "method": {"name": "r²SCAN", "program": "dft", "known_error": "In our tests on 21 metals, its reflectance near 633 nm missed the measured one by 4 percentage points in the median, but by 19 to 28 in copper, TiN and AuAl₂, and in an earlier test by 38 in VN."}, "notes": ["The spectrum is that of independent particles, without local fields or spin–orbit coupling. The free electrons' damping isn't calculated, but taken as 0.1 eV. The transitions between bands are smeared by 0.1 eV, and their lifetimes, which would smooth peaks and dips, are left out.", "A reflectance is a flat surface's at normal incidence, and the colour is that of its mirror reflection in daylight. They and ε are means over polarisations. The film is free-standing and has that mean ε, and the sunlight is AM1.5G. The sphere is far smaller than the wavelength, and a value for a range is a mean over photon energy.", "The lowest plasmon is taken as the first energy at which ε₁ rises through zero with an ε₂ under 2, or under 5 if that zero is sharp. The strongest peak of energy loss can lie far higher. Over 8 eV ε₁ often grazes zero, so the plasmon can be many eV wide, and another zero could have counted. Its energy hasn't been tested against measurement."], "caution": "The crystal's structure or ground state is in some doubt; see the notes after the results.", "values": {"unscreened_plasma_energy_of_free_electrons_eV": 3.64, "least_unscreened_plasma_energy_over_polarisations_eV": 2.76, "polarisation_of_plasmon_and_onset": "along a", "lowest_plasmon_eV": 19.96, "interband_onset_eV": null, "reflectance_percent": {"450 nm": 43, "550 nm": 52, "633 nm": 55, "650 nm": 56}, "permittivity_at_633_nm": {"ε1": -1.9, "ε2": 19}, "interband_ε2": {"0.5 eV": 46, "0.75 eV": 41, "1 eV": 36, "1.25 eV": 40, "1.5 eV": 29, "2 eV": 18, "3 eV": 10, "5 eV": 9.4}, "plasmonic_quality_−ε1/ε2_at_633_nm": 0.1, "colour_CIELAB": {"L*": 77, "a*": -1, "b*": 9, "C*": 9}, "sunlight_absorbed_by_an_opaque_piece_percent": 44, "daylight_through_a_10_nm_film_percent": 27, "width_of_hyperbolic_range_eV": 0.0, "absorption_of_a_small_sphere_in_water_um2_per_um3": {"400 to 700 nm": 17, "700 to 1350 nm": 4.3}, "mean_interband_ε2_from_800_to_2500_nm": 39}, "structure": {"cell": {"a": 3.818, "b": 5.228, "c": 8.121}, "sites": [["Hf", "4i", 0, 0, 0.2934], ["Ru", "2b", 0, 0.5, 0.5], ["Si", "4g", 0, 0.2722, 0]], "relaxed_in": "r²SCAN", "starting_structure": "a calculated one from the Alexandria database"}, "ground_state": {"method": "r²SCAN", "program": "dft", "energy_above_hull_meV_per_atom": 38, "magnetic_order": "none"}, "notes_on_the_results": {"notes": ["The free electrons' plasma energy is 3.64 eV (4.3 along a, 3.7 along b and 2.8 along c). The plasmon is given for light polarised along a, where the crystal conducts best. That polarisation's ε₁ first rises through zero at 0.67 eV, but with an ε₂ of 58 that is too damped to count as a plasmon. The lowest zero that is sharp, or has little loss, is the plasmon at 19.96 eV.", "For light polarised along a, the ε₂ of the transitions between bands is already over 1 at 0.3 eV, the lowest energy that is looked at, so no onset is given. A clear window, in which it stays under 1 just above the plasmon, is looked for only where the plasmon lies under 5 eV.", "The absorption of a small sphere of it in water has no strong, clear peak between 0.5 and 5 eV, but rises to 41 μm² per μm³ by 5 eV. The sphere's plasmon needs ε₁ near −3.5 and a small ε₂.", "From 6.45 eV to 7.62 eV, ε₁ is negative for one polarisation and positive for another, and that is the widest of several such stretches. But to count as hyperbolic it has to be larger in size than ε₂ in both, and no such range is 0.05 eV wide. Within that stretch it comes nearest at 7.36 eV, where ε is −1.8 + 7.3i along a, −0.62 + 11i along b and 1.8 + 9.5i along c.", "The remaining notes are on the crystal's structure and ground state.", "Another structure of this formula, one from OQMD in space group P4/mbm, lies 23 meV per atom below the crystal."]}, "run_times": {"this_property": ["r²SCAN single point with independent-particle optics (5 atoms, 756 k-points, 378-point k-mesh for the optics, 79 bands, k·p interpolation between the k-points): 55 s on 4 vCPUs (Intel Xeon)."]}}